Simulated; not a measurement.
{"formula": "KOsOCl4", "space_group": "C2/m", "property": "effective masses", "method": {"name": "r²SCAN+rVV10 without spin–orbit coupling or phonons, as the bare bands' conductivity masses, averaged over each edge's carriers at 300 K", "program": "The DFT code and BoltzTraP2 26.3.1"}, "notes": ["The layers lie in the bc plane.", "A carrier's mass is the harmonic mean over directions.", "The distance to the next band is the least at one k-point, among the states within 0.1 eV of the edge.", "The masses are averaged over magnetic domains.", "Spin–orbit coupling on its heavy atoms can change the masses markedly.", "The moments are held in their order, which a real crystal may have lost at 300 K. Another order, even of nearly the same energy, can halve or double a heavy mass.", "Values are capped at 50 mₑ. A heavier mass is only rough, and the interpolation's noise can make it far too light.", "The remaining notes are on the crystal's structure and ground state.", "Without a U, the gap in r²SCAN+rVV10 of a compound with moments on an open d shell can be several times too narrow.", "The magnetic orders were compared without spin–orbit coupling, which is strong on Os, and can change which is lowest.", "r²SCAN+rVV10 can choose the wrong magnetic order, or give one to a crystal that really has none."], "caution": "Some of these results are doubtful; see the notes after them.", "structure": {"cell": {"a": 12.131, "b": 3.736, "c": 7.149, "beta": 108.06}, "sites": [["K", "2a", 0, 0, 0], ["Os", "2d", 0, 0.5, 0.5], ["O", "2c", 0, 0, 0.5], ["Cl", "4i", 0.3539, 0, 0.1947], ["Cl", "4i", 0.3599, 0, 0.6613]], "relaxed_in": "r²SCAN+rVV10", "starting_structure": "a calculated one from the Open Quantum Materials Database"}, "values": {"electron_mass_mₑ": 8.1, "electron_masses_by_direction_mₑ": {"at 4° from a": 4.1, "at 4° from the normal to the ab plane": 13, "along b": 21}, "electron_mass_within_layers_mₑ": 15, "electron_density_of_states_mass_mₑ": 9.1, "effective_density_of_conduction_states_at_300_K_per_cm3": 6.9e+20, "distance_to_the_next_conduction_band_of_its_spin_eV": 0.56, "hole_mass_mₑ": 0.91, "hole_masses_by_direction_mₑ": {"along b": 0.31, "at 3° from a": 17, "at 3° from the normal to the ab plane": "over 50"}, "hole_mass_within_layers_mₑ": 0.62, "hole_density_of_states_mass_mₑ": 5.7, "effective_density_of_valence_states_at_300_K_per_cm3": 3.4e+20, "distance_to_the_next_valence_band_of_its_spin_eV": 0.03}, "ground_state": {"method": "r²SCAN+rVV10", "program": "dft", "energy_above_hull_meV_per_atom": 0, "magnetic_order": "antiferromagnetic"}, "notes_on_the_results": {"notes": ["Holes: 0.31 mₑ along b, 16.9 at 3° from a and 170 at 3° from the normal to the ab plane, with a harmonic mean of 0.91. Within the layers the mass runs from 0.31 mₑ along b to 110 along c, with a harmonic mean of 0.62, or 0.61 with the heavier counted as 50. Their density-of-states mass, with all bands and valleys, is 5.70 mₑ. At the edge's own wavevector, the next band of its spin lies 0.08 eV lower. Among the states within 0.1 eV of the edge, that vertical distance falls to about 0.03 eV.", "The gap of these bands, 0.46 eV, is well under HSE06's, 1.53, so their edges may be other states than the real ones, or have other shapes.", "The magnetic cell is twice as large as the crystal's primitive cell. That folds the bands, so the next band can be the same one, brought from another wavevector."], "on_the_method": {"known_error": "We have no test on magnets or on bands as narrow as its electrons', whose masses depend strongly on the functional, and whose real carriers often hop as small polarons."}}, "run_times": {"this_property": ["r²SCAN+rVV10 single point with band energies, 5 runs (14 atoms, 144 k-points, spin-polarised): from 21 s (bands at 88 k-points) to 87 s (bands at 297 k-points) on 16 vCPUs, summing to 3.6 min.", "BoltzTraP2, band interpolation and Boltzmann transport (14 atoms, 6 bands, 617 irreducible k-points): 10 s on 4 vCPUs (AMD EPYC).", "Together these used 59 vCPU-minutes."]}}